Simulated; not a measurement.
{"formula": "PdPt3Se8", "space_group": "R-3m", "property": "Seebeck coefficient against doping and temperature", "of": {"carriers": "holes"}, "method": {"name": "Boltzmann equation at a constant relaxation time, on HSE06's bands with spin–orbit coupling, as our own script fitted them to its levels and r²SCAN's", "program": "The DFT code and BoltzTraP2 26.3.1", "known_error": "In our tests on five undoped semimetals at 300 K, it had the wrong sign in two, and missed the measured coefficients by 8 to 79 μV/K, while it gave another, Fe₂VAl, a false gap of about 1 eV. In later tests with the DFT code on ScAs and WSi₂, whose bands overlap by over 1 eV, it had the right signs, and missed their small coefficients by up to 7 μV/K. In our tests on 16 doped crystals with gaps under 1 eV in r²SCAN, it missed 66 measured coefficients by 20 μV/K in the median, and nine in ten by under 70."}, "notes": ["BoltzTraP2 interpolated the bands from 170 k-points that symmetry leaves distinct, and misses further points near the edges by about 1 meV.", "The undoped values hang on the gap, and the coefficient above all on the assumption that electrons and holes have the same relaxation time.", "Each mass is that of one parabolic band with as many holes and the same conductivity or Seebeck coefficient. Those are of the holes alone, and count the undoped crystal's own among them.", "The values without an axis are for grains of all orientations side by side.", "While one sign of carrier conducts, the coefficient depends on how the relaxation time changes with energy, and not on its length. The second set of values has scattering in proportion to the density of states, which in doped crystals missed measurements by more, nearly always falling short, and sometimes had the wrong sign.", "The highest power factor is sought among the dopings of 10¹⁷ to 10²¹ per cm³ that give the coefficient the carriers' own sign, and leave the Fermi level within 0.5 eV of the gap.", "Doping only moves the Fermi level in the static crystal's bands, which is crude at 10²¹ per cm³. Phonon drag and polarons are left out, and whether the crystal can be so doped or so heated isn't calculated."], "caution": "Some of these results are doubtful; see the notes after them.", "structure": {"cell": {"a": 7.375, "c": 17.226}, "sites": [["Pd", "3a", 0, 0, 0], ["Pt", "9e", 0.5, 0, 0], ["Se", "6c", 0, 0, 0.2564], ["Se", "18h", 0.1662, 0.8338, 0.5897]], "relaxed_in": "r²SCAN+rVV10", "starting_structure": "a calculated one from the Alexandria database"}, "values": {"net_doping_per_cm3": [1e+18, 1e+19, 1e+20, 1e+21], "seebeck_coefficient_microvolt_per_K": {"300 K": [-78, 49, 139, 32], "600 K": [-68, -45, 126, 64], "900 K": [-58, -48, 55, 92]}, "seebeck_coefficient_with_scattering_by_density_of_states_microvolt_per_K": {"300 K": [-153, -104, 110, 14], "600 K": [-106, -100, 24, 31], "900 K": [-83, -80, -32, 45]}, "seebeck_coefficient_by_axis_microvolt_per_K": {"a": {"300 K": [-155, -47, 171, 38], "600 K": [-103, -82, 128, 75], "900 K": [-77, -67, 48, 106]}, "c": {"300 K": [16, 129, 120, 20], "600 K": [-17, 7, 125, 41], "900 K": [-28, -19, 65, 62]}}, "conductivity_over_relaxation_time_1e18_per_ohm_m_s": {"300 K": [0.87, 0.83, 3.6, 35], "600 K": [3.6, 3.5, 4.6, 34], "900 K": [7.3, 7.2, 7.3, 34]}, "conductivity_over_relaxation_time_by_axis_1e18_per_ohm_m_s": {"a": {"300 K": [0.72, 0.56, 2.0, 35], "600 K": [3.2, 3.1, 3.4, 35], "900 K": [6.8, 6.7, 6.4, 34]}, "c": {"300 K": [1.2, 1.4, 6.7, 35], "600 K": [4.4, 4.4, 6.8, 34], "900 K": [8.3, 8.3, 9.0, 32]}}, "undoped_seebeck_coefficient_microvolt_per_K": {"300 K": -90, "600 K": -71, "900 K": -60}, "undoped_seebeck_coefficient_with_scattering_by_density_of_states_microvolt_per_K": {"300 K": -154, "600 K": -107, "900 K": -83}, "undoped_seebeck_coefficient_by_axis_microvolt_per_K": {"a": {"300 K": -162, "600 K": -105, "900 K": -78}, "c": {"300 K": 1, "600 K": -20, "900 K": -29}}, "undoped_conductivity_over_relaxation_time_1e18_per_ohm_m_s": {"300 K": 0.9, "600 K": 3.7, "900 K": 7.4}, "undoped_conductivity_over_relaxation_time_by_axis_1e18_per_ohm_m_s": {"a": {"300 K": 0.75, "600 K": 3.3, "900 K": 6.9}, "c": {"300 K": 1.2, "600 K": 4.5, "900 K": 8.3}}, "undoped_carriers_of_each_sign_per_cm3": {"300 K": 6.7e+18, "600 K": 3e+19, "900 K": 6.7e+19}, "fermi_level_below_the_valence_band_top_eV": {"300 K": [-0.05, -0.03, 0.04, 0.29], "600 K": [-0.07, -0.06, 0.01, 0.28], "900 K": [-0.08, -0.07, -0.01, 0.27]}, "conductivity_mass_in_electron_masses": {"300 K": [0.79, 0.79, 0.79, 0.8], "600 K": [0.79, 0.79, 0.78, 0.82], "900 K": [0.79, 0.79, 0.8, 0.84]}, "seebeck_mass_in_electron_masses": {"300 K": [1.3, 1.3, 1.2, 1.1], "600 K": [1.2, 1.2, 1.2, 1.1], "900 K": [1.2, 1.2, 1.1, 1.1]}, "highest_power_factor_over_relaxation_time_1e10_W_per_m_K2_s": {"300 K": 7.0, "600 K": 17, "900 K": 29}, "doping_at_that_power_factor_per_cm3": {"300 K": 1e+20, "600 K": 4e+20, "900 K": 7e+20}, "seebeck_coefficient_at_that_power_factor_microvolt_per_K": {"300 K": 129, "600 K": 110, "900 K": 107}, "gap_of_these_bands_eV": 0.06}, "ground_state": {"method": "r²SCAN+rVV10", "program": "dft", "energy_above_hull_meV_per_atom": 18, "magnetic_order": "none"}, "notes_on_the_results": {"notes": ["The bands are r²SCAN's, corrected by a fit to HSE06's own levels at 34 k-points. Near the edges the fit misses a point that is left out of it by about 5 meV, on average.", "The bands have a gap of 0.06 eV, against an overlap of 0.09 eV in r²SCAN with spin–orbit coupling. A narrow gap or an overlap can change much with the method, and these results with it. HSE06 was made self-consistent on a thin k-mesh, which can widen a narrow gap by about 0.05 eV.", "Within 0.3 eV of their top, the valence bands have maxima at Γ (one valley).", "If the real crystal has a gap, even HSE06 may leave it too narrow or closed, since the structure was relaxed without one, which can move the bonds that set it.", "The undoped crystal's own electrons and holes change the coefficient by 10 μV/K or more up to 10¹⁹ per cm³ at 300 K, up to 10²⁰ at 600 K and up to 10²⁰ at 900 K, and the second set's often at heavier doping and lower temperature too. Those values, of which some even have their sign reversed, hang on the gap, and on giving electrons and holes the same relaxation time.", "The remaining notes are on the crystal's structure and ground state.", "The crystal's relaxation began in space group C2/m with 12 atoms in the primitive cell, and ended within 0.03 Å of the higher symmetry of space group R-3m.", "The ground state's bands, in r²SCAN+rVV10, touch or overlap only slightly, and that functional can close a real gap."]}, "run_times": {"this_property": ["r²SCAN single point, 2 runs (12 atoms): 9 s (50 k-points) and 23 s (175 k-points) on 4 vCPUs (Intel Xeon).", "r²SCAN single point with band energies, 2 runs (12 atoms, 108 k-points): 16 s (bands at 66 k-points) and 68 s (bands at 289 k-points) on 16 vCPUs (Intel Xeon).", "r²SCAN single point with band energies (12 atoms, 108 k-points, bands at 17 k-points): 21 s on 4 vCPUs (Intel Xeon).", "r²SCAN+SOC single point with band energies, 8 runs (12 atoms, 4×4×4 k-mesh): from 17 s (bands at 4 k-points) to 68 s (bands at 60 k-points) on 16 vCPUs (Intel Xeon), summing to 6.3 min.", "Gaussian-process model of a hybrid's correction to the bands, 3 runs: 1 s each on 4 vCPUs (Intel Xeon), summing to 3 s.", "HSE06+SOC single point with band energies, 4 runs (12 atoms, 16 k-points, light settings): from 2.5 min (bands at 6 k-points) to 4.6 min (bands at 9 k-points) on 32 vCPUs (Intel Xeon), summing to 13 min.", "BoltzTraP2, band interpolation and Boltzmann transport (12 atoms, 7 bands, 170 irreducible k-points): 4 s on 4 vCPUs (Intel Xeon).", "BoltzTraP2, band interpolation and search for valleys (12 atoms, 7 bands, 170 irreducible k-points): 2 s on 4 vCPUs (Intel Xeon).", "Together these used 9.2 vCPU-hours."]}}